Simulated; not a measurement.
{"material": "amorphous Hf₃₁Ti₂₇Zr₂₇Y₁₅ oxide", "nominal_atomic_percent": {"Hf": 10.6, "O": 65.81, "Ti": 9.23, "Y": 5.13, "Zr": 9.23}, "how_its_cells_were_made": "The learned potential PET-MAD-S 1.6 cooled 6 melts of about 100 atoms (starting temperature 4400 to 4500 K) at 97 to 99 K/ps, with its pressure corrected to DFT's, to 45% of their starting temperature, and then to 300 K in a few ps. VASP, in r²SCAN+rVV10 without spin, then relaxed each glass's atoms and volume at 0 K. Springs kept the hot anions from pairing. So fast a quench leaves more disorder than a real glass has, and the composition may really crystallise or unmix.", "cell": "Number 2 of 6. One cell's values scatter about the glass's.", "atoms_in_the_cell": {"Hf": 11, "O": 68, "Ti": 10, "Y": 4, "Zr": 10}, "structure": {"method": "A learned potential's quench, last relaxed in r²SCAN+rVV10 by our DFT code.", "cubic_cell_side_angstrom": 10.82, "positions_angstrom": {"Hf": [[6.52, 4.93, 1.69], [2.92, 3.94, 5.48], [9.98, 4.61, 6.24], [5.43, 0.52, 9.06], [9.04, 9.3, 8.47], [1.31, 5.39, 9.28], [6.23, 3.49, 9.31], [8.27, 7.74, 0.53], [5.84, 1.97, 4.14], [2.01, 3.7, 2.29], [2.55, 2.3, 8.68]], "O": [[3.86, 8.54, 0.41], [0.96, 0.45, 2.6], [8.33, 3.91, 1.96], [1.96, 7.29, 2.33], [0.54, 2.59, 1.45], [1.76, 1.05, 10.28], [1.63, 7.09, 10.55], [7.97, 8.37, 4.52], [9.74, 6.04, 4.74], [9.91, 8.25, 6.7], [0.84, 1.28, 7.74], [5.89, 3.13, 2.54], [1.02, 3.94, 6.17], [5.47, 10.76, 7.01], [4.34, 6.01, 9.88], [10.79, 4.99, 2.28], [4.15, 9.03, 5.49], [2.11, 4.9, 0.64], [5.46, 8.3, 3.29], [4.44, 2.39, 9.5], [10.34, 9.2, 3.78], [9.76, 3.48, 4.44], [3.42, 5.79, 6.05], [7.76, 9.66, 6.88], [9.75, 1.4, 10.56], [5.74, 0.7, 2.35], [2.21, 9.36, 7.27], [4.89, 6.06, 2.19], [1.17, 7.63, 5.29], [7.79, 6.65, 2.27], [0.24, 8.89, 8.76], [2.79, 4.33, 8.42], [9.53, 2.74, 7.05], [8.11, 5.18, 6.94], [8.23, 7.58, 9.2], [3.36, 2.23, 1.89], [5.46, 3.9, 0.32], [7.2, 2.8, 5.54], [1.83, 0.1, 5.02], [6.7, 1.75, 10.67], [3.44, 0.24, 8.51], [9.4, 0.59, 5.31], [6.91, 0.31, 4.77], [3.11, 9.87, 2.76], [1.91, 2.55, 4.06], [4.64, 0.23, 0.2], [4.98, 3.71, 5.11], [3.06, 2.15, 6.7], [2.72, 4.96, 3.7], [5.72, 4.69, 7.7], [6.99, 10.18, 9.43], [7.0, 9.17, 1.18], [6.62, 1.94, 8.08], [0.53, 3.36, 9.37], [9.18, 9.47, 10.57], [2.19, 6.88, 8.12], [9.12, 0.5, 8.22], [7.26, 5.11, 4.07], [10.25, 5.67, 10.48], [0.88, 9.78, 0.61], [10.16, 7.73, 1.54], [5.27, 7.88, 7.87], [10.55, 5.7, 7.91], [5.87, 6.71, 5.42], [8.8, 0.39, 2.16], [4.17, 1.01, 4.57], [8.31, 3.75, 9.46], [7.41, 5.84, 10.76]], "Ti": [[10.2, 7.81, 5.0], [0.52, 0.88, 0.72], [6.53, 4.53, 5.79], [5.09, 2.03, 1.04], [0.54, 6.46, 1.17], [10.24, 1.96, 8.57], [6.8, 7.16, 3.81], [2.62, 0.79, 3.52], [1.05, 8.07, 7.26], [9.18, 4.74, 3.36]], "Y": [[3.51, 7.1, 4.29], [2.23, 9.54, 9.72], [9.77, 3.61, 0.42], [0.39, 1.77, 5.54]], "Zr": [[4.96, 9.67, 1.73], [3.45, 10.79, 6.4], [5.98, 8.77, 6.31], [4.25, 6.17, 7.9], [3.55, 6.56, 0.71], [7.76, 0.97, 6.66], [1.09, 9.2, 2.44], [7.95, 0.15, 0.31], [8.56, 10.35, 3.88], [8.67, 5.67, 8.9]]}}, "density": {"method": "The volume that VASP's r²SCAN+rVV10 gave after the learned potential's quench.", "known_error": "It was 4% from the measured density (root mean square) in 45 oxide glasses and dense films.", "g_per_cm3": 6.29}, "thermal_conductivity": {"method": "Calculated by the harmonic theory of Allen and Feldman, in r²SCAN+rVV10 without spin, by our plane-wave PAW DFT code. That relaxed the cell's atoms again at its volume, to 0.003 eV/Å, and found its force constants by perturbation theory, at 500 eV and Γ. They were interpolated to 4×4×4 wavevectors, with the long-ranged forces of the Born charges. A mode's diffusivity sums its couplings to the others by the heat flux, and we gave that sum's delta function a Gaussian's standard deviation of 1.1 meV, which is four spacings of the lower half of the modes. The modes have Bose–Einstein statistics, and the structure is frozen at every temperature. Anharmonicity, the long free paths of sound waves, any electrons' heat and a film's interfaces are left out.", "known_error": "It usually reads low, and it failed its check on films. For about 55 bulk oxide glasses at room temperature, it gave a median 0.8 of the measured value, and 0.65 to 1.1 for eight in ten. About a quarter of those were measured as diffusivities, which we multiplied by our own heat capacities. For 19 oxide and nitride films the median was 0.8 too, but that range was 0.5 to 1.6, and it predicted the changes between one laboratory's films no better than assuming none. In–Zn and In–Ga–Zn oxides read 0.45 to 0.75, and no oxide of Hf or Zr could be checked. Other temperatures are nearly unchecked, and the cold values can be much lower still, as Si₃N₄'s was at 100 K.", "at_300_k_w_per_m_k": 0.936, "along_x_y_and_z_at_300_k_w_per_m_k": [0.923, 0.929, 0.957], "by_temperature_w_per_m_k": {"100 K": 0.449, "150 K": 0.633, "200 K": 0.769, "250 K": 0.867, "300 K": 0.936, "400 K": 1.02, "500 K": 1.07, "600 K": 1.1}}, "dielectric_response": {"method": "Perturbation theory in r²SCAN+rVV10 by our DFT code, on a shifted 2×2×2 mesh, with the ions' part from the harmonic modes at Γ. One soft mode can dominate that part in a cell.", "known_error": "These weren't themselves checked against measurements. In 356 oxide cells both constants were a median 2% above those of a method in VASP, whose static constant erred by about 25% against measured oxides. That one was 1.6 to 1.8 times too high for five of nine films with much La or Zr, and only 0.4 to 0.6 of the four highest measured constants, those of Nb₂O₅, SrTa₂O₆, LaLuO₃ and a bismuth borate.", "electronic_dielectric_constant": 4.68, "static_dielectric_constant": 26.6, "mean_born_charges_e": {"Hf": 5.13, "O": -2.54, "Ti": 4.76, "Y": 4.01, "Zr": 5.27}}, "run_times": ["r²SCAN+rVV10 relaxation, perturbation theory with a field and Allen–Feldman sums in our DFT code (103 atoms): 788 s on 16 vCPUs (AMD EPYC)."]}